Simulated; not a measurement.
{"film": "amorphous Ga–Zn oxide (Ga:Zn = 1:2)", "defect": "one added H", "method": "Plane-wave PAW DFT in VASP 6.6.1, with the potentials In_d, Ga_d_GW, Zn, O and H, at 450 eV, in a periodic amorphous cell of about 72 metal atoms, made self-consistent at the one k-point (¼, ¼, ¼). Each run begins with a rough one in PBEsol, which in a charged cell gives a BRMIX warning, as it starts from neutral atoms. Every run is a single point at a structure that r²SCAN relaxed in our DFT code, in a cell that a learned potential had quenched. A defect's structure is a minimum from a search about one site. It needn't be the lowest there, nor its charge the stable one. The cell has one defect for about 100 O, and a uniform background cancels any charge. Its O are matched to the perfect film's by the least movement, which also names any vacant site, and a distance from the defect is from the nearest of that site and its H. The O K edge is the absorption of X-rays by one O's 1s electron, in the dipole approximation, as the mean of three polarisations. The cell is made self-consistent, without spin, with a whole 1s electron or half of one taken from that O and from the cell, in the meta-GGA r²SCAN or LAK. With that density held, the empty levels are found at four special k-points. A line's energy is its level, plus the cost in total energy of the whole hole in the same functional, plus one constant for each method, which puts crystalline ZnO's highest peak at 537.6 eV, the median of seven published spectra, which span 1.1 eV. Lines are Gaussians, 1 eV wide at half height, and there are no vibrations or excitations of a second electron. Everything is for 528 to 548 eV. The edge is where the cross-section first reaches 0.25 Mb, the mean energy is weighted by it, and a peak is a maximum that stands out by 3% of the highest. An initial-state shift is the depth of r²SCAN's 1s level with no hole, less the mean in the perfect cell. For that, the levels of the half of the atoms that lie furthest from the defect are aligned with the perfect cell's. The O is the hydroxyl's, or at a vacancy the one within 4 Å whose level the vacancy changes most, up or down. It's compared with the O at the same site of the perfect film. A film's spectrum would be the mean over all its O. The initial-state shifts aren't corrected for the charged defect's periodic images or background. In, Ga and Zn count as bonded to O within 2.65, 2.35 and 2.5 Å, and to H within 2.45, 2.2 and 2.25, and H to O within 1.3.", "film's_making": "The film is modelled by 7 cubic, periodic and stoichiometric cells of 156 atoms, with no surface and no hydrogen of their own. A learned potential cooled each from a melt, at 30 K/ps from 1,900 to 700 K, at no pressure. Most compositions were cooled more slowly, but those like this one then tend to crystallise. 1 more of this film's cells was dropped for beginning to crystallise. r²SCAN relaxed the cells to zero pressure, though a cube keeps a shear stress of about 1 GPa, and aged them: it put a vacancy (neutral, and +2) or a proton at each O, or a hydride beside each metal atom, relaxed, undid that and relaxed again, and kept any form that was over 0.04 eV lower with no O–O or metal–metal bond. A wider search can still find lower ones. A sputtered or ALD film isn't made so, and its structure may differ.", "known_errors": "At three sites in r²SCAN with a whole hole, a 3×3×3 mesh in place of the four k-points changed the cross-section by 1% on average, and moved the edge and peaks by at most 0.1 eV, though a faint peak can come or go. No larger cell was tried, and no second code has repeated a spectrum.", "lab_check": "Six measured peaks of crystalline β-Ga₂O₃, In₂O₃ and Mg(OH)₂ were compared with our nearest ones. On the scale that we had fixed beforehand, from the highest peaks of ZnO and MgO, r²SCAN's with a whole hole were 1.0 eV off on average, or 30% of the peaks' spacing, which misses our bar of 15%. That matched different peaks of MgO, so after seeing the spectra we set the scale here on ZnO alone. On it the miss is 0.5 eV (15%) with a whole hole in either functional, which is no fresh test. Half a hole does as well on the oxides, but gives no separate first peak in the hydroxide. The heights weren't checked, and we found no measured spectrum of a film like these or of a defect.", "series": "O K edges: added H atoms in amorphous Ga–Zn oxide (Ga:Zn = 1:2)", "cell": {"name": "cell 2, site 95", "atoms_with_no_defect": "Ga24 Zn48 O84", "side_Å": 12.45, "film's_density_g/cm³": 5.14}, "charge": "+1", "hydrogen_is": "a hydroxyl", "atoms_within_4_Å_of_the_defect_or_described_below,_by_their_numbers_in_this_cell,_xyz_in_Å": "H 156: 0.00 0.00 0.00; O 95: 0.87 -0.30 -0.32; Ga 3: 2.10 -0.27 1.15; Zn 69: 0.50 -2.13 -1.23; O 89: -0.27 1.80 1.75; O 92: -1.97 1.54 -0.62; Zn 43: 1.83 1.52 -1.15; Ga 11: -0.79 2.67 0.23; O 149: 0.30 -2.20 1.83; O 72: -1.36 -2.55 -1.01; Zn 49: -2.98 0.44 0.63; O 154: 2.81 1.44 0.61; O 132: 0.83 3.09 -0.58; Zn 56: -1.55 -1.82 2.25; O 73: 1.68 0.08 2.89; O 123: -2.48 -0.15 2.39; O 98: -1.88 -0.16 -2.99; O 96: 1.13 -1.50 -3.02; Ga 18: -2.59 -1.55 -1.93; O 129: 1.31 1.49 -3.05; Ga 10: 1.05 1.79 3.04; O 83: 3.24 -1.65 0.95; Ga 0: -2.39 1.64 -2.55; Zn 41: -1.83 1.54 3.11; O 99: -3.76 -0.95 -0.61", "O": "atom 95", "is": "a hydroxyl's O", "neighbours_(and_how_many_O_each_metal_has)": "Ga at 1.92 Å (4 O), Zn at 2.08 Å (4 O), Zn at 2.22 Å (5 O); H at 0.970 Å", "from_the_defect_Å": 0.97, "in_the_perfect_film": "Ga at 1.81 Å (4 O), Zn at 1.90 Å (4 O), Zn at 1.95 Å (5 O)", "moved_from_there_Å": 0.06, "initial-state_shift_in_r²SCAN_eV": 1.59, "of_which_the_change_from_the_perfect_film_eV": 2.12, "absorption_in_the_perfect_film": {"cross-section_in_Mb_at_every_0.5_eV_from_528_eV": {"r²SCAN, whole hole": "0.00 0.00 0.00 0.00 0.00 0.01 0.03 0.09 0.20 0.31 0.45 0.69 0.95 1.06 1.05 1.04 1.01 0.89 0.86 0.88 0.75 0.63 0.59 0.55 0.52 0.48 0.42 0.37 0.35 0.36 0.35 0.35 0.37 0.36 0.31 0.28 0.31 0.37 0.42 0.41 0.40", "r²SCAN, half a hole": "0.00 0.00 0.00 0.00 0.01 0.03 0.07 0.13 0.19 0.26 0.37 0.55 0.75 0.89 1.02 1.12 1.13 1.08 1.13 1.10 0.94 0.85 0.78 0.74 0.72 0.65 0.54 0.47 0.46 0.45 0.43 0.45 0.45 0.39 0.35 0.35 0.39 0.44 0.44 0.42 0.44", "LAK, whole hole": "0.00 0.00 0.00 0.00 0.00 0.01 0.04 0.10 0.21 0.31 0.46 0.70 0.97 1.08 1.06 1.05 0.98 0.85 0.83 0.84 0.71 0.59 0.54 0.51 0.49 0.47 0.41 0.36 0.34 0.33 0.33 0.33 0.35 0.34 0.30 0.28 0.31 0.37 0.41 0.40 0.40"}, "peaks_in_eV_(and_Mb)": {"r²SCAN, whole hole": "534.6 (1.06), 537.4 (0.88)", "r²SCAN, half a hole": "535.8 (1.14), 537.2 (1.14)", "LAK, whole hole": "534.5 (1.09)"}, "edge_eV": {"r²SCAN, whole hole": 532.24, "r²SCAN, half a hole": 532.45, "LAK, whole hole": 532.21}, "mean_energy_eV": {"r²SCAN, whole hole": 538.57, "r²SCAN, half a hole": 538.9, "LAK, whole hole": 538.5}}, "absorption_with_the_defect": {"cross-section_in_Mb_at_every_0.5_eV_from_528_eV": {"r²SCAN, whole hole": "0.00 0.00 0.00 0.00 0.00 0.00 0.00 0.00 0.00 0.00 0.03 0.11 0.23 0.45 0.76 1.12 1.46 1.58 1.46 1.30 1.20 1.06 0.90 0.79 0.75 0.65 0.57 0.57 0.56 0.48 0.39 0.35 0.32 0.28 0.26 0.27 0.27 0.29 0.29 0.27 0.27", "r²SCAN, half a hole": "0.00 0.00 0.00 0.00 0.00 0.00 0.00 0.00 0.00 0.00 0.02 0.06 0.13 0.23 0.36 0.59 0.90 1.16 1.29 1.38 1.44 1.40 1.30 1.20 1.11 0.96 0.87 0.85 0.82 0.69 0.56 0.49 0.42 0.37 0.36 0.33 0.34 0.35 0.31 0.30 0.32", "LAK, whole hole": "0.00 0.00 0.00 0.00 0.00 0.00 0.00 0.00 0.00 0.00 0.04 0.15 0.29 0.50 0.79 1.10 1.38 1.55 1.47 1.27 1.16 1.03 0.86 0.76 0.72 0.64 0.54 0.53 0.53 0.47 0.39 0.34 0.31 0.27 0.25 0.26 0.27 0.27 0.28 0.26 0.26"}, "peaks_in_eV_(and_Mb)": {"r²SCAN, whole hole": "536.4 (1.58)", "r²SCAN, half a hole": "537.9 (1.44)", "LAK, whole hole": "536.6 (1.56)"}, "edge_eV": {"r²SCAN, whole hole": 534.07, "r²SCAN, half a hole": 534.58, "LAK, whole hole": 533.86}, "mean_energy_eV": {"r²SCAN, whole hole": 539.09, "r²SCAN, half a hole": 539.88, "LAK, whole hole": 539.02}}, "change_from_the_perfect_film_eV": {"edge": {"r²SCAN, whole hole": 1.83, "r²SCAN, half a hole": 2.13, "LAK, whole hole": 1.66}, "mean energy": {"r²SCAN, whole hole": 0.52, "r²SCAN, half a hole": 0.98, "LAK, whole hole": 0.52}}, "run_times": ["r²SCAN ground state, with core levels and field gradients, in VASP, 2 runs (156 to 157 atoms): 499 to 619 s each on 16 vCPUs (Intel Xeon).", "r²SCAN single point with a core hole, and its absorption at that density, in VASP, 2 runs (156 to 157 atoms): 1,283 to 1,630 s each on 16 vCPUs (AMD EPYC).", "r²SCAN single point with half a core hole, and its absorption at that density, in VASP, 2 runs (156 to 157 atoms): 1,248 to 1,759 s each on 16 vCPUs (AMD EPYC).", "LAK single point with a core hole, and its absorption at that density, in VASP, 2 runs (156 to 157 atoms): 1,481 to 2,036 s each on 16 vCPUs (AMD EPYC).", "LAK ground state, with core levels and field gradients, in VASP, 2 runs (156 to 157 atoms): 324 to 800 s each on 16 vCPUs (Intel Xeon)."]}